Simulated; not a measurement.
{"formula": "RbLi6OsO6", "space_group": "R-3m", "property": "a calculation that gave no result", "of": {"calculation": "magnetocrystalline anisotropy", "settings": {"functional": "r2SCAN", "self-consistent": false}}, "method": {"name": "magnetocrystalline anisotropy, for the crystal as relaxed in r²SCAN", "program": "dft"}, "notes": ["The remaining notes are on the crystal's structure and ground state.", "With spin–orbit coupling a gap in r²SCAN is usually too narrow, so it needn't be nearer the real one than the gap without.", "The magnetic orders were compared without spin–orbit coupling, which is strong on Os, and can change which is lowest.", "r²SCAN can choose the wrong magnetic order, or give one to a crystal that really has none."], "caution": "The crystal's structure or ground state is in some doubt; see the notes after the results.", "structure": {"cell": {"a": 8.208, "c": 7.168}, "sites": [["Rb", "3a", 0, 0, 0], ["Li", "18g", 0.3401, 0, 0.5], ["Os", "3b", 0, 0, 0.5], ["O", "18h", 0.1175, 0.8825, 0.6534]], "relaxed_in": "r²SCAN", "starting_structure": "a calculated one, made by putting other elements into a structure from the Materials Project or the Crystallography Open Database and relaxing it with the learned potential PET-OMat"}, "ground_state": {"method": "r²SCAN", "program": "dft", "energy_above_hull_meV_per_atom": 0, "magnetic_order": "antiferromagnetic"}, "notes_on_the_results": {"notes": ["The anisotropy is not settled, since the spins' response to spin–orbit coupling could not be solved in second variation. Self-consistent runs, which don't need that response, weren't made.", "The remaining notes are on the crystal's structure and ground state.", "Without a U, the gap in r²SCAN of a compound with moments on an open d shell can be several times too narrow."]}, "run_times": {"this_calculation": ["r²SCAN single point with force-theorem magnetic anisotropy, stopped by an error (28 atoms, 50 k-points, spin-polarised): 30 s on 16 vCPUs (Intel Xeon).", "r²SCAN single point (28 atoms, 50 k-points, spin-polarised): 37 s on 4 vCPUs (Intel Xeon).", "pymatgen, Ewald sums of magnetic dipoles: 1 s on 4 vCPUs (AMD EPYC).", "Together these used 11 vCPU-minutes."]}}